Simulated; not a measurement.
{"formula": "Ba3In2(HPO3)6", "space_group": "R-3", "property": "relaxed structure and formation energy", "method": {"name": "r²SCAN", "program": "dft", "known_error": "On oxides and halides in our tests, it missed measured formation enthalpies by 0.07 eV per atom and volumes by 1% on average. Its competing phases and elements may have used any of our builds. Put on one zero, their energies agreed within 0.13 meV per atom in nine of ten, but about one magnetic run in fifty ended in another state."}, "notes": ["A learned potential took the relaxation's first steps, and DFT finished it. No distortion of lower symmetry was looked for, except any that an order of spins or orbitals brings, so the crystal may be unstable against one.", "The hull is built from a list of measured and predicted phases of these elements, in the same method. Most of those were relaxed by a learned potential and then loosely by DFT, which in a few left the potential's cell as it was.", "A label such as In1 counts that element's sites, in the structure's order.", "Our list of phases has no other structure of this formula, so none was compared.", "The gap in r²SCAN is typically 20 to 30% too narrow, by our tests."], "values": {"formation_energy_eV_per_atom": -2.167, "energy_above_hull_meV_per_atom": 0, "cohesive_energy_eV_per_atom": 4.92, "band_gap_eV": 5.83, "gap_is_direct": false, "least_direct_gap_eV": 5.99, "density_g_per_cm3": 3.75, "volume_Å3_per_atom": 14.2, "magnetic_order": "none", "dimensions_of_bonding": 3, "is_polar": false, "nearest_neighbours_Å": {"H–P": 1.4, "P–O": 1.51, "In–O": 2.09, "Ba–O": 2.75}, "neighbours": {"Ba": "11 O at 2.75 to 3.40 Å", "In1 and In2": "6 O at 2.09 to 2.17 Å [InO₆ octahedron, angles 85 to 95°]", "H1 and H2": "1 P at 1.40 to 1.41 Å", "P1 and P2": "1 H at 1.40 to 1.41 Å and 3 O at 1.51 to 1.55 Å", "O1": "1 P at 1.51 Å and 2 Ba at 2.75 and 2.81 Å", "O2": "1 P at 1.55 Å, 1 In at 2.17 Å (P–O–In 133°) and 2 Ba at 2.91 and 2.97 Å", "O3": "1 P at 1.51 Å and 3 Ba (1 at 2.77, 1 at 3.20 and 1 at 3.40 Å)", "O4": "1 P at 1.55 Å, 1 In at 2.11 Å (P–O–In 129°) and 2 Ba at 2.84 and 3.38 Å", "O5 and O6": "1 P at 1.53 Å, 1 In at 2.09 to 2.15 Å (P–O–In 135 to 140°) and 1 Ba at 2.94 to 3.09 Å"}, "shortest_distances_of_other_pairs_Å": {"Ba–P": 3.45}, "lowest_mixture_of_other_formulas": [{"formula": "BaHPO4", "space_group": "Pnma", "share_of_atoms": 0.4, "formation_energy_eV_per_atom": -2.607, "structure_is_from": "the Materials Project"}, {"formula": "Ba(H2PO4)2", "space_group": "Pccn", "share_of_atoms": 0.286, "formation_energy_eV_per_atom": -2.09, "structure_is_from": "the Materials Project"}, {"formula": "BaIn2(P2O7)2", "space_group": "C2/c", "share_of_atoms": 0.2, "formation_energy_eV_per_atom": -2.481, "structure_is_from": "the Materials Project"}, {"formula": "InP", "space_group": "F-43m", "share_of_atoms": 0.076, "formation_energy_eV_per_atom": -0.378, "structure_is_from": "the Materials Project"}, {"formula": "H2", "share_of_atoms": 0.038}], "energy_above_that_mixture_meV_per_atom": -3}, "measured": ["Measured at an unlisted temperature: a = 15.932 Å and c = 13.327 Å (Wang et al., CrystEngComm, 2013; COD 7210712). The relaxed volume is 1.8% larger. In the measured cell, the relaxed fractional coordinates put every atom but H within 0.03 Å of its measured place, and every H within 0.14 Å. A measured place of H is often rough, above all where it was found with X-rays, which hardly see H and put it too near the atom that it is bonded to.", "Measured: volume 13.95 Å³/atom (293 K, diffraction)."], "structure": {"cell": {"a": 16.013, "c": 13.426}, "sites": [["Ba", "18f", 0.0095, 0.2599, 0.9167], ["In", "3a", 0, 0, 0], ["In", "9e", 0.5, 0, 0], ["H", "18f", 0.0295, 0.8729, 0.576], ["H", "18f", 0.0362, 0.9377, 0.7707], ["P", "18f", 0.017, 0.1501, 0.1787], ["P", "18f", 0.0543, 0.8018, 0.5571], ["O", "18f", 0.014, 0.52, 0.2778], ["O", "18f", 0.0295, 0.2946, 0.402], ["O", "18f", 0.0506, 0.812, 0.8429], ["O", "18f", 0.0565, 0.1297, 0.0822], ["O", "18f", 0.056, 0.7923, 0.4437], ["O", "18f", 0.1059, 0.2098, 0.2436]], "relaxed_in": "r²SCAN", "before_relaxation": {"source": "a measured one from the Crystallography Open Database", "space_group": "R-3", "cell": {"a": 15.932, "c": 13.327}, "sites": [["Ba", "18f", 0.0082, 0.2588, 0.9183], ["In", "3a", 0, 0, 0], ["In", "9e", 0.5, 0, 0], ["H", "18f", 0.0357, 0.8793, 0.5733], ["H", "18f", 0.039, 0.932, 0.766], ["P", "18f", 0.0159, 0.1508, 0.1783], ["P", "18f", 0.0533, 0.8024, 0.5566], ["O", "18f", 0.0156, 0.5214, 0.2778], ["O", "18f", 0.0303, 0.2939, 0.4031], ["O", "18f", 0.0507, 0.8107, 0.8437], ["O", "18f", 0.0545, 0.1295, 0.0821], ["O", "18f", 0.0556, 0.7931, 0.4429], ["O", "18f", 0.1051, 0.2106, 0.2428]]}}, "notes_on_the_results": {"notes": ["Through its 11 O, Ba shares faces with 2 Ba, edges with 3 Ba, 3 In and 4 P, and corners with 3 P. Through its 6 O, In1 shares edges with 6 Ba, and corners with 6 P. Through its 6 O, In2 shares edges with 4 Ba, and corners with 6 P. Through its 1 H and 3 O, P1 shares edges with 2 Ba, and corners with 2 Ba and 2 In. Through its 1 H and 3 O, P2 shares edges with 2 Ba, and corners with 1 Ba and 2 In.", "The formation energy is relative to bcc Ba, tetragonal In, H₂ molecules, black P (measured enthalpies usually start from red P or else from white P, which lies higher) and O₂ molecules.", "The relaxed crystal is itself among the listed phases, one from the Materials Project, and the Materials Project or the COD lists a sample in its space group.", "No moments survive from a start with parallel spins.", "The band gap is indirect, from the zone-boundary point k = (0, 1, 0.5) to Γ. The least direct gap lies at Γ. Here k is in the reciprocal axes of the conventional cell."]}, "run_times": {"relaxation_and_ground_state": ["The learned potential PET-MAD, first guess at the structure, which DFT may not use (70 atoms): 18 s on 4 vCPUs (Intel Xeon).", "r²SCAN single point, 2 runs (70 atoms): 19 s (3×3×3 k-mesh, spin-polarised) and 22 s (54 k-points) on 16 vCPUs.", "r²SCAN relaxation (70 atoms, 3×3×3 k-mesh, 7 steps): 35 s on 16 vCPUs (AMD EPYC).", "r²SCAN single point with band energies, 2 runs (70 atoms, 3×3×3 k-mesh): 20 s (bands at 6 k-points) and 27 s (bands at 14 k-points) on 16 vCPUs (AMD EPYC).", "Together these used 34 vCPU-minutes."]}}